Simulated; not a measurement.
{"formula": "MgAlF5·2H2O", "space_group": "Imma", "property": "infrared spectrum", "method": {"name": "r²SCAN, from the harmonic vibrations at Γ and the Born charges", "program": "dft", "known_error": "In our tests of r²SCAN on 200 measured infrared and Raman lines of 41 crystals, half of the frequencies were within 1.6% and nine in ten within 7%, soft ones worst, but no intensity was compared with a measurement."}, "notes": ["By symmetry, the optical modes are 9Ag + 7B1g + 8B2g + 9B3g, seen in Raman spectra alone; 12B1u + 11B2u + 10B3u, seen in infrared spectra alone; and 9Au, seen in neither.", "Only a few kinds of bond are examined in naming a mode's motion, so it may also stretch others.", "The lines are at their harmonic, transverse frequencies. Stability away from Γ wasn't calculated. Intensities are areas, averaged over directions and for a mole of the formula as it's written. A relative one has the largest as 100, and is null where symmetry forbids the line. Brackets give the direction of the field that is absorbed. Only the main shares of the kinetic energy are given.", "Harmonic stretches of bonds to H lie several per cent above the real ones.", "The remaining notes are on the crystal's structure and ground state.", "The gap in r²SCAN is typically 20 to 30% too narrow, by our tests."], "structure": {"cell": {"a": 7.101, "b": 10.251, "c": 6.545}, "sites": [["Mg", "4a", 0, 0, 0], ["Al", "4c", 0.25, 0.25, 0.25], ["O", "8h", 0, 0.0722, 0.7062], ["H", "16j", 0.1081, 0.0927, 0.6216], ["F", "4e", 0, 0.25, 0.324], ["F", "16j", 0.2044, 0.1259, 0.0625]], "relaxed_in": "r²SCAN", "starting_structure": "a measured one from the Crystallography Open Database"}, "values": {"infrared_active_lines": 33, "strongest_line_cm-1": 3668, "its_intensity_km_per_mol": 1659, "total_intensity_km_per_mol": 6308, "highest_polar_longitudinal_frequency_cm-1": 3716, "lines": [{"frequency_cm-1": 112, "symmetry": "B1g", "relative_intensity": null, "raman_active": true, "kinetic_energy": "F 89%"}, {"frequency_cm-1": 114, "symmetry": "B3g", "relative_intensity": null, "raman_active": true, "kinetic_energy": "F 53%, O 44%"}, {"frequency_cm-1": 121, "symmetry": "B1u (∥ c)", "relative_intensity": 0, "raman_active": false, "kinetic_energy": "O 84%", "motion": "shifts H₂O groups"}, {"frequency_cm-1": 130, "symmetry": "B2u (∥ b)", "relative_intensity": 1, "raman_active": false, "kinetic_energy": "O 80%", "motion": "shifts H₂O groups"}, {"frequency_cm-1": 153, "symmetry": "Ag", "relative_intensity": null, "raman_active": true, "kinetic_energy": "O 94%", "motion": "shifts H₂O groups"}, {"frequency_cm-1": 157, "symmetry": "Au", "relative_intensity": null, "raman_active": false, "kinetic_energy": "F 56%, Mg 16%"}, {"frequency_cm-1": 163, "symmetry": "B3u (∥ a)", "relative_intensity": 0, "raman_active": false, "kinetic_energy": "F 81%, Al 17%"}, {"frequency_cm-1": 164, "symmetry": "B2u (∥ b)", "relative_intensity": 0, "raman_active": false, "kinetic_energy": "Mg 47%, O 38%"}, {"frequency_cm-1": 168, "symmetry": "B3g", "relative_intensity": null, "raman_active": true, "kinetic_energy": "F 51%, O 49%"}, {"frequency_cm-1": 182, "symmetry": "B3g", "relative_intensity": null, "raman_active": true, "kinetic_energy": "F 95%"}, {"frequency_cm-1": 185, "symmetry": "Au", "relative_intensity": null, "raman_active": false, "kinetic_energy": "F 51%, O 27%, Mg 15%"}, {"frequency_cm-1": 186, "symmetry": "B1u (∥ c)", "relative_intensity": 3, "raman_active": false, "kinetic_energy": "F 36%, Mg 34%, O 19%"}, {"frequency_cm-1": 188, "symmetry": "B2g", "relative_intensity": null, "raman_active": true, "kinetic_energy": "O 78%", "motion": "shifts H₂O groups"}, {"frequency_cm-1": 197, "symmetry": "Ag", "relative_intensity": null, "raman_active": true, "kinetic_energy": "F 97%"}, {"frequency_cm-1": 217, "symmetry": "Au", "relative_intensity": null, "raman_active": false, "kinetic_energy": "O 47%, F 42%"}, {"frequency_cm-1": 220, "symmetry": "B1g", "relative_intensity": null, "raman_active": true, "kinetic_energy": "O 73%, H 15%", "motion": "shifts H₂O groups"}, {"frequency_cm-1": 226, "symmetry": "B3u (∥ a)", "relative_intensity": 0, "raman_active": false, "kinetic_energy": "O 52%, Al 23%, F 15%", "motion": "shifts H₂O groups"}, {"frequency_cm-1": 235, "symmetry": "B1u (∥ c)", "relative_intensity": 2, "raman_active": false, "kinetic_energy": "F 49%, Mg 27%"}, {"frequency_cm-1": 237, "symmetry": "B2u (∥ b)", "relative_intensity": 5, "raman_active": false, "kinetic_energy": "F 82%"}, {"frequency_cm-1": 250, "symmetry": "B1u (∥ c)", "relative_intensity": 8, "raman_active": false, "kinetic_energy": "F 65%, Mg 26%"}, {"frequency_cm-1": 253, "symmetry": "B1g", "relative_intensity": null, "raman_active": true, "kinetic_energy": "F 52%, H 47%"}, {"frequency_cm-1": 255, "symmetry": "B2u (∥ b)", "relative_intensity": 6, "raman_active": false, "kinetic_energy": "F 78%, Mg 16%"}, {"frequency_cm-1": 264, "symmetry": "B2g", "relative_intensity": null, "raman_active": true, "kinetic_energy": "F 98%"}, {"frequency_cm-1": 278, "symmetry": "B1g", "relative_intensity": null, "raman_active": true, "kinetic_energy": "F 51%, H 47%"}, {"frequency_cm-1": 288, "symmetry": "B3u (∥ a)", "relative_intensity": 3, "raman_active": false, "kinetic_energy": "F 38%, Mg 35%, Al 16%"}, {"frequency_cm-1": 306, "symmetry": "Au", "relative_intensity": null, "raman_active": false, "kinetic_energy": "F 66%, Al 18%"}, {"frequency_cm-1": 321, "symmetry": "Ag", "relative_intensity": null, "raman_active": true, "kinetic_energy": "F 96%"}, {"frequency_cm-1": 323, "symmetry": "B2g", "relative_intensity": null, "raman_active": true, "kinetic_energy": "F 88%"}, {"frequency_cm-1": 329, "symmetry": "B3u (∥ a)", "relative_intensity": 17, "raman_active": false, "kinetic_energy": "F 48%, Al 39%"}, {"frequency_cm-1": 331, "symmetry": "B2u (∥ b)", "relative_intensity": 2, "raman_active": false, "kinetic_energy": "F 71%, Mg 19%"}, {"frequency_cm-1": 331, "symmetry": "B3g", "relative_intensity": null, "raman_active": true, "kinetic_energy": "O 78%", "motion": "shifts H₂O groups"}, {"frequency_cm-1": 337, "symmetry": "Ag", "relative_intensity": null, "raman_active": true, "kinetic_energy": "O 51%, F 43%", "motion": "shifts H₂O groups"}, {"frequency_cm-1": 351, "symmetry": "B1u (∥ c)", "relative_intensity": 0, "raman_active": false, "kinetic_energy": "F 89%"}, {"frequency_cm-1": 368, "symmetry": "B3g", "relative_intensity": null, "raman_active": true, "kinetic_energy": "F 89%"}, {"frequency_cm-1": 385, "symmetry": "B2u (∥ b)", "relative_intensity": 28, "raman_active": false, "kinetic_energy": "H 76%", "motion": "turns H₂O groups"}, {"frequency_cm-1": 403, "symmetry": "Ag", "relative_intensity": null, "raman_active": true, "kinetic_energy": "F 60%, O 36%"}, {"frequency_cm-1": 408, "symmetry": "B1u (∥ c)", "relative_intensity": 3, "raman_active": false, "kinetic_energy": "H 38%, Mg 26%, O 22%"}, {"frequency_cm-1": 421, "symmetry": "B2g", "relative_intensity": null, "raman_active": true, "kinetic_energy": "F 92%", "motion": "stretches Al–F"}, {"frequency_cm-1": 430, "symmetry": "B1g", "relative_intensity": null, "raman_active": true, "kinetic_energy": "F 94%", "motion": "stretches Al–F"}, {"frequency_cm-1": 439, "symmetry": "Au", "relative_intensity": null, "raman_active": false, "kinetic_energy": "Mg 42%, F 23%, Al 20%"}, {"frequency_cm-1": 445, "symmetry": "B3u (∥ a)", "relative_intensity": 6, "raman_active": false, "kinetic_energy": "Mg 29%, Al 25%, F 25%"}, {"frequency_cm-1": 461, "symmetry": "B2u (∥ b)", "relative_intensity": 14, "raman_active": false, "kinetic_energy": "Mg 41%, O 19%, H 18%"}, {"frequency_cm-1": 468, "symmetry": "B1u (∥ c)", "relative_intensity": 1, "raman_active": false, "kinetic_energy": "Mg 37%, O 26%, H 22%"}, {"frequency_cm-1": 471, "symmetry": "B2g", "relative_intensity": null, "raman_active": true, "kinetic_energy": "H 88%", "motion": "turns H₂O groups"}, {"frequency_cm-1": 472, "symmetry": "B2u (∥ b)", "relative_intensity": 0, "raman_active": false, "kinetic_energy": "Mg 40%, F 29%, O 19%"}, {"frequency_cm-1": 484, "symmetry": "B3g", "relative_intensity": null, "raman_active": true, "kinetic_energy": "F 93%"}, {"frequency_cm-1": 490, "symmetry": "B1u (∥ c)", "relative_intensity": 0, "raman_active": false, "kinetic_energy": "F 31%, Mg 24%, Al 24%"}, {"frequency_cm-1": 505, "symmetry": "B3u (∥ a)", "relative_intensity": 8, "raman_active": false, "kinetic_energy": "H 74%", "motion": "turns H₂O groups"}, {"frequency_cm-1": 540, "symmetry": "Au", "relative_intensity": null, "raman_active": false, "kinetic_energy": "H 69%, F 21%", "motion": "turns H₂O groups"}, {"frequency_cm-1": 563, "symmetry": "B3u (∥ a)", "relative_intensity": 24, "raman_active": false, "kinetic_energy": "F 53%, H 31%, Al 15%", "motion": "stretches Al–F"}, {"frequency_cm-1": 570, "symmetry": "Ag", "relative_intensity": null, "raman_active": true, "kinetic_energy": "F 97%", "motion": "stretches Al–F"}, {"frequency_cm-1": 577, "symmetry": "B1u (∥ c)", "relative_intensity": 9, "raman_active": false, "kinetic_energy": "Al 66%, H 19%", "motion": "stretches Al–F"}, {"frequency_cm-1": 579, "symmetry": "B1g", "relative_intensity": null, "raman_active": true, "kinetic_energy": "H 92%", "motion": "turns H₂O groups"}, {"frequency_cm-1": 584, "symmetry": "B3u (∥ a)", "relative_intensity": 4, "raman_active": false, "kinetic_energy": "H 52%, F 37%"}, {"frequency_cm-1": 603, "symmetry": "B2g", "relative_intensity": null, "raman_active": true, "kinetic_energy": "F 89%", "motion": "stretches Al–F"}, {"frequency_cm-1": 610, "symmetry": "B2u (∥ b)", "relative_intensity": 26, "raman_active": false, "kinetic_energy": "Al 57%, F 43%", "motion": "stretches Al–F"}, {"frequency_cm-1": 611, "symmetry": "B1u (∥ c)", "relative_intensity": 26, "raman_active": false, "kinetic_energy": "Al 59%, F 40%", "motion": "stretches Al–F"}, {"frequency_cm-1": 615, "symmetry": "Au", "relative_intensity": null, "raman_active": false, "kinetic_energy": "Al 36%, H 32%, F 31%", "motion": "stretches Al–F"}, {"frequency_cm-1": 617, "symmetry": "B3g", "relative_intensity": null, "raman_active": true, "kinetic_energy": "H 90%", "motion": "turns H₂O groups"}, {"frequency_cm-1": 639, "symmetry": "B3u (∥ a)", "relative_intensity": 0, "raman_active": false, "kinetic_energy": "Al 43%, F 42%", "motion": "stretches Al–F"}, {"frequency_cm-1": 689, "symmetry": "B2g", "relative_intensity": null, "raman_active": true, "kinetic_energy": "H 85%", "motion": "turns H₂O groups"}, {"frequency_cm-1": 699, "symmetry": "Au", "relative_intensity": null, "raman_active": false, "kinetic_energy": "H 71%", "motion": "turns H₂O groups"}, {"frequency_cm-1": 705, "symmetry": "Ag", "relative_intensity": null, "raman_active": true, "kinetic_energy": "H 93%", "motion": "turns H₂O groups"}, {"frequency_cm-1": 1672, "symmetry": "B3g", "relative_intensity": null, "raman_active": true, "kinetic_energy": "H 92%", "motion": "bends H₂O groups"}, {"frequency_cm-1": 1678, "symmetry": "B1u (∥ c)", "relative_intensity": 19, "raman_active": false, "kinetic_energy": "H 93%", "motion": "bends H₂O groups"}, {"frequency_cm-1": 1720, "symmetry": "B2u (∥ b)", "relative_intensity": 3, "raman_active": false, "kinetic_energy": "H 94%", "motion": "bends H₂O groups"}, {"frequency_cm-1": 1725, "symmetry": "Ag", "relative_intensity": null, "raman_active": true, "kinetic_energy": "H 93%", "motion": "bends H₂O groups"}, {"frequency_cm-1": 3626, "symmetry": "B2u (∥ b)", "relative_intensity": 7, "raman_active": false, "kinetic_energy": "H 96%", "motion": "stretches O–H symmetrically"}, {"frequency_cm-1": 3627, "symmetry": "Ag", "relative_intensity": null, "raman_active": true, "kinetic_energy": "H 96%", "motion": "stretches O–H symmetrically"}, {"frequency_cm-1": 3636, "symmetry": "B1u (∥ c)", "relative_intensity": 55, "raman_active": false, "kinetic_energy": "H 96%", "motion": "stretches O–H symmetrically"}, {"frequency_cm-1": 3643, "symmetry": "B3g", "relative_intensity": null, "raman_active": true, "kinetic_energy": "H 96%", "motion": "stretches O–H symmetrically"}, {"frequency_cm-1": 3656, "symmetry": "B1g", "relative_intensity": null, "raman_active": true, "kinetic_energy": "H 92%", "motion": "stretches O–H antisymmetrically"}, {"frequency_cm-1": 3665, "symmetry": "B2g", "relative_intensity": null, "raman_active": true, "kinetic_energy": "H 92%", "motion": "stretches O–H antisymmetrically"}, {"frequency_cm-1": 3666, "symmetry": "Au", "relative_intensity": null, "raman_active": false, "kinetic_energy": "H 92%", "motion": "stretches O–H antisymmetrically"}, {"frequency_cm-1": 3668, "symmetry": "B3u (∥ a)", "relative_intensity": 100, "raman_active": false, "kinetic_energy": "H 93%", "motion": "stretches O–H antisymmetrically"}]}, "ground_state": {"method": "r²SCAN", "program": "dft", "energy_above_hull_meV_per_atom": 0, "magnetic_order": "none"}, "notes_on_the_results": {"notes": ["The Born charges, as means over directions and each element's atoms, are 2.05 for Mg, 2.90 for Al, −0.93 for O, 0.52 for H and −1.04 for F. A line's dipole needn't follow from the mean Born charges, since their principal values run from −1.54 to −0.74 for F."]}, "run_times": {"this_property": ["r²SCAN DFPT Γ-point phonons, permittivity and Born charges with their ground state (26 atoms, 48 k-points, further k-points of its own for the field's response): 37 s on 16 vCPUs (AMD EPYC)."]}}